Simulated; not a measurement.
{"title": "Diffusion of Ru through Ni₂Al₃, by Al vacancies", "series": ["Guests in Ni₂Al₃, on the Al site", "Ru in intermetallic compounds, on a host atom's site"], "method": "Plane-wave PAW DFT in our DFT code, in a neutral periodic cell of the ideal crystal, of fixed size, at 0 K, with no zero-point energy or spin–orbit coupling. The learned potential PET-MAD-S 1.6 proposed starting structures, and gives none of the values. r²SCAN relaxed them with quicker settings: a 2×2×2 k-mesh, a smearing of 0.2 eV, coarser grids, larger cores for a host's late metals, and plane waves that fade out around 390 eV. r²SCAN's energies are single points at those structures, on a 6×6×6 mesh (interpolated from a coarser one) with that cutoff at 510 eV and a search for lower electronic and magnetic states, and are extrapolated from a smearing of 0.1 eV to none. PBEsol, RPBE and optB86b-vdW gave single points on the coarse mesh, with spin only where r²SCAN has moments and with those structures stretched to each one's own lattice, and take r²SCAN's correction for the mesh.", "search": "The potential found 50 forms and tried 179 paths between them. r²SCAN then made 39 relaxations, screened the saddles that could matter by single points, and made 40 climbing-image elastic bands, from bent starts. No saddle's vibrations were calculated. The search allows one vacancy, within 5.2 Å of the guest, and at most one host atom on a wrong site, so it leaves out clusters of vacancies. This is diffusion through the perfect lattice, while in a real film grain boundaries are often much faster.", "definitions": "The migration barrier is the highest saddle of the lowest path found on which the guest can travel without end, over the defect's lowest form. The pair has to travel as a whole, so the vacancy must also get round the guest, or leave it and come back. A binding energy is positive where the two attract. The activation energies are the highest saddle over the lone guest on its site, with and without the cost of making the vacancy, and hold at low temperature while few guests are paired. But where a vacancy costs less than the binding energy, most guests on these sites are paired in equilibrium, so the one with equilibrium vacancies counts from the pair, and equals the migration barrier. Clusters aren't allowed for. A guest that prefers another sort of site has to pay that difference too. A removed host atom goes to a reservoir at either of two limits. Each is where the host meets that pure element (face-centred cubic Ni; face-centred cubic Al) or, if that comes first, where the other element's vacancies cost nothing. Each method has its own limits, which are named as in r²SCAN. These are outer bounds, which ignore antisites, the host's other compounds and any that the guest would form. A relaxation volume is by how much the defect would swell the crystal at a fixed shape (which the bulk modulus also assumes), and directions are on the conventional cell's three axes.", "known_errors": "Against measurements, the main method's activation energies with equilibrium vacancies, taken at a pure element's chemical potential or midway between the two and not at these records' narrower limits, were 51% off on average (2.25 eV, and at worst 101% too high, for Mo in MoSi₂) for 10 cases in TiC, ZrC, NbC, NiAl, MoSi₂, TiSi₂, CoSi₂ and TiN, and 9 were too high. That misses our mark for the values. The other functionals erred alike. The cell's size and the search's limits explain a part. The rest, which wasn't tested, is probably that real samples are off stoichiometry, and diffuse by clusters of defects or along boundaries. So diffusion in a real film may be many decades faster. The barrier wasn't checked apart from the other terms. In tests, a final mesh 1.6 times as dense moved 9 barriers by 0.01 eV on average (0.4% of their size, and 0.03 eV at most), and 21 vacancies' formation energies by 0.03 eV on average (1.4% of their size, and 0.13 eV at most). Cells of twice the size moved 14 barriers by 0.09 eV on average (3.0% of their size, and 0.39 eV at most), and 12 vacancies' formation energies by 0.07 eV on average (2.3% of their size, and 0.29 eV at most). VASP in our DFT code's place moved 7 barriers by 0.01 eV on average (0.3% of their size, and 0.02 eV at most), and 4 vacancies' formation energies by 0.01 eV on average (0.3% of their size, and 0.02 eV at most). The search can miss a lower path or form. Of 53 routes that a test searched again, twice as hard and with other potentials, 4 ended with a saddle or a resting form over 0.1 eV lower, and 2 with one that much higher, by up to 23% of the barrier. Binding energies are less sure in proportion. The denser mesh moved 7 of them by 0.03 eV on average (9% of their size, and 0.06 eV at most), and the larger cells moved 10 by 0.04 eV (10%, and 0.14 eV at most).", "doubts": ["Some of these results are doubtful; see the notes after them."], "host": {"name": "Ni₂Al₃", "structure": "Ni₂Al₃ type", "space_group": "P-3m1 (164)", "r²SCAN lattice constants, Å": [4.005, 4.005, 4.869], "r²SCAN bulk modulus, GPa": 145, "supercell": "90 sites, at least 11.96 Å from their images", "formation energy, eV per atom": {"r²SCAN": -0.64, "PBEsol": -0.62, "RPBE": -0.6, "optB86b-vdW": -0.62}, "r²SCAN mean Bader charges, e": {"Ni": -2.75, "Al": 1.83}, "r²SCAN chemical potentials, in eV from the pure elements'": {"Ni-rich": {"Ni": 0.0, "Al": -1.06}, "Al-rich": {"Ni": -1.6, "Al": 0.0}}}, "values": {"migration barrier, eV": {"r²SCAN": 1.44, "PBEsol": 1.44, "RPBE": 1.33, "optB86b-vdW": 1.38}, "vacancy's formation energy, eV": {"against pure Al": {"r²SCAN": 3.22, "PBEsol": 3.15, "RPBE": 2.77, "optB86b-vdW": 2.96}, "Ni-rich": {"r²SCAN": 2.15, "PBEsol": 2.12, "RPBE": 1.78, "optB86b-vdW": 1.93}, "Al-rich": {"r²SCAN": 3.22, "PBEsol": 3.15, "RPBE": 2.77, "optB86b-vdW": 2.96}}, "activation energy with equilibrium vacancies, eV": {"Ni-rich": {"r²SCAN": 3.14, "PBEsol": 3.1, "RPBE": 2.72, "optB86b-vdW": 2.89}, "Al-rich": {"r²SCAN": 4.21, "PBEsol": 4.14, "RPBE": 3.72, "optB86b-vdW": 3.92}}, "the path's highest hop that moves the guest": {"in which": "the guest moves 2.31 Å", "its top over the lowest pair, eV": {"r²SCAN": 1.44, "PBEsol": 1.44, "RPBE": 1.35, "optB86b-vdW": 1.4}}, "directions": "That barrier is for travel within the (0 0 1) plane or any equivalent. A vacancy that goes further than 5.2 Å from the guest wasn't tried, and might open more directions at that barrier.", "migration barrier in all three dimensions (an upper bound), eV": {"r²SCAN": 1.65, "PBEsol": 1.57, "RPBE": 1.47, "optB86b-vdW": 1.45}}, "rates": {"about": "Each is log₁₀ of a rate in s⁻¹, as ν exp(−E/kT) with that functional's energy. ν is 3 THz, the frequency in a sine-shaped well of the limiting hop's r²SCAN height, length and mass. That leaves out the entropy and the number of equivalent hops, which can add two or more decades, and an error of 0.1 eV is 0.75 decades at 400 °C.", "one pair's passages over the highest saddle": {"100 °C": {"r²SCAN": -7.0, "PBEsol": -6.9, "RPBE": -5.5, "optB86b-vdW": -6.2}, "400 °C": {"r²SCAN": 1.7, "PBEsol": 1.7, "RPBE": 2.5, "optB86b-vdW": 2.1}, "800 °C": {"r²SCAN": 5.7, "PBEsol": 5.7, "RPBE": 6.2, "optB86b-vdW": 6.0}}}, "the lowest form, in r²SCAN": {"form": "The guest lies off the sites, 2.41 Å from the nearest. Empty or shared sites: Ni (3.9 Å from the guest), Al (6.1 Å from the guest). An atom of Ni (2.6 Å from the guest) stands on a site of Al.", "guest's nearest atoms' distances, Å": {"Al": [2.5, 2.5, 2.51, 2.51, 2.52, 2.53, 2.56], "Ni": [2.56, 2.84, 2.85, 2.85, 2.85, 2.88, 2.89]}, "guest's Bader charge, e": -2.57, "guest's Bader volume, Å³": 23.2, "guest's moment, μB": 0.0, "relaxation volume, Å³": -1.6, "atoms around the guest (x y z from it, Å)": "Al 2.02 -1.30 0.70; Al -2.02 -1.30 0.69; Al 2.07 1.20 -0.75; Al -2.07 1.20 -0.75; Al 0.00 -0.09 -2.51; Al 0.00 2.42 0.76; Al 0.00 0.00 2.56; Ni 0.00 -2.42 -0.85; Ni 0.00 2.27 -1.71; Ni -1.98 1.14 1.70; Ni 1.98 1.14 1.70; Ni 0.00 -2.28 1.72; Ni 2.01 -1.12 -1.74; Ni -2.01 -1.12 -1.74"}, "the highest saddle, in r²SCAN": {"on a hop in which": "the guest moves 2.31 Å", "guest's nearest atoms' distances, Å": {"Ni": [2.38, 2.4, 2.62, 2.97], "Al": [2.57, 2.61, 2.85, 2.89]}, "guest's Bader charge, e": -0.63, "guest's Bader volume, Å³": 22.1, "guest's moment, μB": 1.21, "relaxation volume, Å³": -3.6, "guest's moment in the other methods, μB": {"PBEsol": 0.0, "RPBE": 0.0, "optB86b-vdW": 0.0}, "atoms around the guest (x y z from it, Å)": "Ni -1.80 0.10 -1.56; Ni 0.32 -1.10 2.11; Al 2.34 0.07 1.05; Al 0.27 1.30 -2.24; Ni 2.22 0.10 -1.38; Al -1.67 2.28 -0.39; Al 0.27 1.24 2.59; Ni 0.27 -1.03 -2.77; Al 2.23 2.41 -0.42; Al 0.29 -3.27 0.97; Al -1.70 -2.21 -2.06"}, "path": {"about": "Energies here are r²SCAN's with the quicker settings, over form A, which is the lowest with the final ones. These hops can be repeated without end, and each round advances the guest by 3.47 Å along [2 1 0] on average.", "forms": {"A": {"energy, eV": 0.0, "form": "The guest lies off the sites, 2.41 Å from the nearest. Empty or shared sites: Ni (3.9 Å from the guest), Al (6.1 Å from the guest). An atom of Ni (2.6 Å from the guest) stands on a site of Al."}, "B": {"energy, eV": 0.2, "form": "The guest lies off the sites, 2.39 Å from the nearest. Empty sites: Al (2.4 Å from the guest), Al (6.0 Å from the guest)."}, "C": {"energy, eV": 0.33, "form": "The guest lies off the sites, 2.39 Å from the nearest. Empty sites: Al (2.4 Å from the guest), Al (4.7 Å from the guest)."}, "D": {"form": "The guest lies off the sites, 2.41 Å from the nearest. Empty sites: Al (2.4 Å from the guest), Al (4.7 Å from the guest)."}, "E": {"energy, eV": 0.28, "form": "The guest lies off the sites, 2.37 Å from the nearest. Empty sites: Al (2.4 Å from the guest), Al (2.4 Å from the guest)."}, "F": {"energy, eV": 0.27, "form": "The guest lies off the sites, 2.37 Å from the nearest. Empty or shared sites: Al (2.5 Å from the guest), Ni (3.0 Å from the guest). An atom of Ni (2.5 Å from the guest) stands on a site of Al."}, "G": {"energy, eV": 0.26, "form": "The guest lies off the sites, 2.34 Å from the nearest. Empty or shared sites: Al (2.4 Å from the guest), Ni (2.9 Å from the guest). An atom of Ni (2.5 Å from the guest) stands on a site of Al."}, "H": {"energy, eV": 0.44, "form": "The guest lies off the sites, 2.38 Å from the nearest. Empty sites: Al (2.4 Å from the guest), Al (2.4 Å from the guest)."}, "I": {"energy, eV": 0.55, "form": "The guest is on a site of Al, 0.13 Å from its centre. Empty site: Al (2.6 Å from the guest)."}}, "hops": [{"from": "A", "to": "B", "in which": "an atom of Ni moves 1.95 Å", "top, eV": 0.76}, {"from": "B", "to": "C", "in which": "an atom of Al moves 2.36 Å", "top, eV": 0.88}, {"from": "C", "to": "D", "in which": "an atom of Al moves 2.73 Å", "top, eV": 1.35}, {"from": "D", "to": "E", "in which": "an atom of Al moves 2.7 Å", "top, eV": 1.37}, {"from": "E", "to": "F", "in which": "an atom of Ni moves 2.4 Å", "top, eV": 1.45}, {"from": "F", "to": "G", "in which": "an atom of Al moves 2.78 Å", "top, eV": 1.21}, {"from": "G", "to": "H", "in which": "an atom of Ni moves 2.59 Å", "top, eV": 1.37}, {"from": "H", "to": "I", "in which": "the guest moves 2.31 Å", "top, eV": 1.47}, {"from": "I", "to": "H", "in which": "the guest moves 2.31 Å", "top, eV": 1.47}, {"from": "H", "to": "G", "in which": "an atom of Ni moves 2.59 Å", "top, eV": 1.37}, {"from": "G", "to": "F", "in which": "an atom of Al moves 2.78 Å", "top, eV": 1.21}, {"from": "F", "to": "E", "in which": "an atom of Ni moves 2.4 Å", "top, eV": 1.45}, {"from": "E", "to": "D", "in which": "an atom of Al moves 2.7 Å", "top, eV": 1.37}, {"from": "D", "to": "C", "in which": "an atom of Al moves 2.73 Å", "top, eV": 1.35}, {"from": "C", "to": "B", "in which": "an atom of Al moves 2.36 Å", "top, eV": 0.88}, {"from": "B", "to": "A", "in which": "an atom of Ni moves 1.95 Å", "top, eV": 0.76}]}, "notes_on_the_results": {"doubts": ["The host's atoms are arranged otherwise in the lowest pair than round the lone vacancy. The other methods take r²SCAN's choice for each, which may itself make their binding energies differ."]}, "run_times": ["r²SCAN relaxation of the perfect supercell, in our DFT code (90 atoms): 26 s on 16 vCPUs (AMD EPYC).", "r²SCAN single points at the full cutoff, on the fine mesh with a search for lower electronic states, and on the coarse mesh, in our DFT code, 14 runs (89 to 90 atoms): 23 to 36 s each on one H100.", "single points in PBEsol, RPBE, optB86b-vdW, in our DFT code, 4 runs (89 to 90 atoms): 9 to 121 s each on one H100.", "relaxations of a reference crystal or molecule in each functional, in our DFT code, 8 runs (1 to 5 atoms): 6 to 34 s each on 8 vCPUs (AMD EPYC, Intel Xeon).", "a search for forms and paths with the learned potential PET-MAD-S 1.6, which only proposes structures (89 atoms): 1,251 s on 8 vCPUs (AMD EPYC).", "a stretch of the search for the lowest path, which is many r²SCAN relaxations and elastic bands, in our DFT code (89 atoms): 997 s on one H100.", "a search for single sites' forms with the learned potential PET-MAD-S 1.6, which only proposes structures, 2 runs (89 to 90 atoms): 104 to 449 s each on 4 vCPUs (AMD EPYC, Intel Xeon).", "r²SCAN relaxations of one site, in our DFT code, 2 runs (89 to 90 atoms): 208 to 212 s each on 8 vCPUs (AMD EPYC, AMD EPYC 9755)."]}